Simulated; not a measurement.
{"formula": "ZrSn2Se4", "space_group": "Pbam", "property": "lattice thermal conductivity", "of": {"temperature_K": 600}, "method": {"name": "the phonons' Boltzmann equation with three-phonon, four-phonon and isotope scattering, and wave-like tunnelling between branches, on forces from r²SCAN+rVV10", "program": "The DFT code, phono3py 4.13 and FourPhonon 1.3, with our own scripts for the force constants", "known_error": "Our test against measurement left out runs that failed such a check."}, "notes": ["The crystal is taken as perfectly ordered, and any mixing of its elements on one kind of site, as in a solid solution, would usually lower the conductivity, and greatly if their masses differ widely.", "An element's sites are numbered in the order in which the structure lists them.", "Wavevectors q are in the reciprocal axes of the conventional cell.", "The values leave out spin–orbit coupling."], "caution": "Some of these results are doubtful; see the notes after them.", "values": {"conductivity_W_per_m_K": null}, "structure": {"cell": {"a": 7.953, "b": 12.875, "c": 3.896}, "sites": [["Zr", "2a", 0, 0, 0], ["Sn", "4h", 0.1628, 0.3479, 0.5], ["Se", "4g", 0.1099, 0.8011, 0], ["Se", "4h", 0.2237, 0.0505, 0.5]], "relaxed_in": "r²SCAN+rVV10", "starting_structure": "a calculated one from the Alexandria database"}, "ground_state": {"method": "r²SCAN+rVV10", "program": "dft", "energy_above_hull_meV_per_atom": 38, "magnetic_order": "none"}, "notes_on_the_results": {"notes": ["The conductivity isn't settled, since much of the heat would pass by tunnelling between modes, which this method overestimates in a crystal of weakly bound layers, chains or molecules.", "The solution itself came to 0.63 W/(m K), as a mean over directions. That and the figures below may be far off, and count as no values. The force constants were fitted to the forces in 100 randomly displaced supercells, with Born charges found by perturbation theory with r²SCAN.", "By direction, the solution came to 0.25 W/(m K) along a, 0.31 along b and 1.34 along c. The lowest isn't settled, since much of it is tunnelling between modes, which this method overestimates across weakly bound layers or chains. The middle principal value, 0.31, may be too high, since 38% of it is tunnelling between modes, which this method overestimates across weakly bound chains or molecules.", "The heat capacity is 1.44 MJ/(m³ K). In displacements as large as classical thermal motion's, the cubic forces are 29% of the harmonic ones. The strongest bonds set that figure, which says little of a loosely held atom. Over all the modes, most of which carry little heat, the phonons' widths are on average 6.6% of their frequencies. Four-phonon collisions make 22% of the scattering of those that carry the heat.", "Half of the heat is carried by phonons below 44 cm⁻¹, and nine tenths below 133, in a spectrum that reaches 236. Half is carried by free paths of over 3.1 nm, in modes that hold 4.8% of the heat capacity. Half is carried by phonons that are faster than 1.5 km/s, and half by those that live longer than 2.1 ps. These medians follow whichever modes still carry the heat, so more scattering can raise them.", "By frequency, in steps of 20 cm⁻¹ from zero, the shares of the heat are 16, 28, 17, 11, 8, 8, 4, 1 and 2%, with 5% above 180. By branch, counted from the lowest at each wavevector, the first 6 carry 10, 9, 9, 10, 4 and 3%, and the other 36 together 55%.", "These are the 8 modes with the largest shares of the heat on this mesh of 595 wavevectors, each with its number of equivalent wavevectors, its frequency, speed and lifetime, and their joint share: branch 4 at q = (1/7, 0, 1/17), ×4, 21 cm⁻¹, 3.2 km/s, 10.0 ps, 2.6%; branch 4 at q = (1/7, 1/5, 1/17), ×8, 25 cm⁻¹, 2.5 km/s, 5.9 ps, 1.6%; branch 4 at q = (0, 1/5, 1/17), ×4, 23 cm⁻¹, 3.2 km/s, 6.2 ps, 1.5%; branch 3 at q = (0, 1/5, 0), ×2, 11 cm⁻¹, 2.0 km/s, 25 ps, 1.4%; branch 1 at q = (0, 1/5, 0), ×2, 9 cm⁻¹, 1.8 km/s, 30 ps, 1.2%; branch 7 at q = (1/7, 1/5, 2/17), ×8, 40 cm⁻¹, 2.8 km/s, 3.6 ps, 1.1%; branch 2 at q = (0, 0, 1/17), ×2, 9 cm⁻¹, 1.8 km/s, 24 ps, 1.0%; branch 1 at q = (0, 1/5, 1/17), ×4, 11 cm⁻¹, 1.4 km/s, 19 ps, 0.9%. The modes nearest Γ also stand for the longer waves that the mesh misses, so their shares, and those of the lowest frequencies, depend on the mesh. The four-phonon rates are sampled at random, so the lifetime and share of a mode that is scattered mostly that way can be far off.", "It would be 34% higher without four-phonon scattering, 1% higher with one isotope of each element, and 7% lower by relaxation times, which treat every collision as resisting the flow. Tunnelling between modes gives 22% of it, or 0.14 W/(m K), which is left out of the shares of the heat above. Our own correction for the longest sound waves, which phono3py's mesh samples poorly, gives 5% of the conductivity. In grains of 100 nm, whose walls scatter every phonon, it is 0.60 W/(m K), or 95% as much. That includes 0.14 W/(m K) of tunnelling, which was calculated again with the walls' scattering added to the modes' widths. Of the heat in those grains, tunnelling aside, half is carried below 48 cm⁻¹ and nine tenths below 133, and the lowest three branches carry 26%. Tunnelling isn't calculated again for the mean values without four-phonon scattering and with one isotope of each element, but is held at 0.14 W/(m K).", "By the fitted force constants, the lowest optical mode at Γ is 21 cm⁻¹, with 58% of its kinetic energy on Sn and 42% on Se (23% on Se1 and 19% on Se2); and the lowest mode of the waves that double the cell, at q = (1/2, 0, 0), is 13 cm⁻¹, with 52% of its kinetic energy on Sn and 41% on Se (22% on Se2 and 19% on Se1). Under 40 cm⁻¹ the fit can be off by tens of cm⁻¹, and can hide a weak instability. A mode can be low because its atoms are heavy, so these shares needn't show which atom is held most loosely.", "At 600 K its phonons are strongly damped. Heat then also shifts their frequencies, which is left out, and can change the value by a third or more.", "A separate calculation of its harmonic spectrum, by frozen waves, found no imaginary mode at its own wavevectors.", "The remaining notes are on the crystal's structure and ground state.", "At its size, the gap in r²SCAN+rVV10 is typically 20 to 40% too narrow, by our tests, and can be under half the real one."]}, "run_times": {"this_property": ["Drawing of randomly displaced supercells: 1 s on 4 vCPUs (AMD EPYC).", "r²SCAN+rVV10 single point, 104 runs: from 12 s (42 atoms, 2×2×2 k-mesh) to 2.0 min (70 atoms, 2×2×2 k-mesh) on 16 vCPUs, summing to 45 min.", "r²SCAN DFPT permittivity and Born charges with their ground state (14 atoms, 120 k-points, further k-points of its own for the field's response): 9 s on one H100 GPU.", "phono3py and FourPhonon, phonon Boltzmann transport with three-phonon scattering and randomly sampled four-phonon processes, after a fit of force constants to given forces (14 atoms, 595 three-phonon q-points): 4.5 min on 16 vCPUs (AMD EPYC).", "Together these used 13 vCPU-hours and 9 s of an H100."]}}